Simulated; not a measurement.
{"formula": "Sb4O4(SO4)(OH)2", "space_group": "Pca2_1", "property": "effective masses", "method": {"name": "r²SCAN without spin–orbit coupling or phonons, as the bare bands' conductivity masses, averaged over each edge's carriers at 300 K", "program": "The DFT code and BoltzTraP2 26.3.1", "known_error": "In our tests against HSE06 with spin–orbit coupling, r²SCAN's mean masses were 8% off for the electrons of 12 semiconductors and 13% off for the holes of nine, which were mostly too light."}, "notes": ["A carrier's mass is the harmonic mean over directions.", "The distance to the next band is the least at one k-point, among the states within 0.1 eV of the edge.", "A density-of-states mass gives the effective density of states at 300 K, and can lie under the conductivity mass where a band isn't parabolic.", "Spin–orbit coupling on its heavy atoms can change the masses markedly.", "The remaining notes are on the crystal's structure and ground state.", "The gap in r²SCAN is typically 20 to 30% too narrow, by our tests."], "structure": {"cell": {"a": 5.803, "b": 11.308, "c": 15.024}, "sites": [["Sb", "4a", 0.0209, 0.1382, 0], ["Sb", "4a", 0.0529, 0.3586, 0.4839], ["Sb", "4a", 0.1032, 0.4124, 0.1586], ["Sb", "4a", 0.1545, 0.0928, 0.3188], ["O", "4a", 0.0383, 0.2916, 0.7703], ["O", "4a", 0.0717, 0.0104, 0.8844], ["O", "4a", 0.1165, 0.4905, 0.5859], ["O", "4a", 0.1543, 0.8879, 0.2201], ["O", "4a", 0.1477, 0.7515, 0.8176], ["O", "4a", 0.1847, 0.294, 0.0668], ["O", "4a", 0.2044, 0.1922, 0.428], ["O", "4a", 0.2233, 0.0369, 0.0714], ["O", "4a", 0.2193, 0.4475, 0.9134], ["O", "4a", 0.2268, 0.698, 0.6635], ["H", "4a", 0.1382, -0.0154, 0.111], ["H", "4a", 0.1408, 0.3976, 0.8702], ["S", "4a", 0.1818, 0.7623, 0.244]], "relaxed_in": "r²SCAN", "starting_structure": "a measured one from the Crystallography Open Database"}, "values": {"electron_mass_mₑ": 1.2, "electron_masses_by_direction_mₑ": {"along a": 1.0, "along c": 1.3, "along b": 1.5}, "electron_density_of_states_mass_mₑ": 1.1, "effective_density_of_conduction_states_at_300_K_per_cm3": 2.9e+19, "conduction_bottom_at": "Γ", "distance_to_the_next_conduction_band_eV": 0.06, "hole_mass_mₑ": 2.4, "hole_masses_by_direction_mₑ": {"along b": 1.5, "along a": 1.7, "along c": 46}, "hole_density_of_states_mass_mₑ": 3.3, "effective_density_of_valence_states_at_300_K_per_cm3": 1.5e+20, "valence_top_at": "Γ", "distance_to_the_next_valence_band_eV": 0.0}, "ground_state": {"method": "r²SCAN", "program": "dft", "energy_above_hull_meV_per_atom": 0, "magnetic_order": "none"}, "run_times": {"this_property": ["r²SCAN single point with band energies, 6 runs (68 atoms, 8 k-points): from 21 s (bands at 18 k-points) to 12 min (bands at 320 k-points) on 16 vCPUs, summing to 23 min.", "BoltzTraP2, band interpolation and Boltzmann transport (68 atoms, 13 bands, 249 irreducible k-points): 7 s on 4 vCPUs (AMD EPYC).", "Together these used 6.2 vCPU-hours."]}}